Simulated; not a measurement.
{"formula": "HfSnGe2O7", "space_group": "C2", "property": "spontaneous polarisation and its reversal", "method": {"name": "r²SCAN, by the Berry phase along a path from a relaxed non-polar structure, at 0 K", "program": "The DFT code, with our own scripts for that structure, the path, the branch and the barrier", "known_error": "No measurement tests this route's polarisation, but those of 22 ferroelectric phases were typically 28% from the measured ones in our tests."}, "notes": ["The polarisation by this route is the change from the reference, a non-polar structure halfway to the reversed crystal, on the one branch that the Berry phase follows over 7 points of a path from there to the crystal, which are interpolated and not relaxed. It is the charge that this route carries, and one that moves other atoms, or turns whole molecules, can give another size or the opposite sign.", "The reference was relaxed with its symmetry held, and is given with its own axes, origin and order of sites.", "The shifts of the crystal's sites run from the reference to the crystal, and are measured from the mean of the O atoms.", "The reference is the top of the path. Another route could be easier.", "The ideal field comes from the path's steepest slope of the energy against the polarisation, with the whole crystal turning over at once. Real crystals switch at far lower fields, by moving the walls between domains, if they don't break down first.", "The search went on to far references, which take a large shear, or a shift of over 1.2 Å for some atom or 0.56 Å as a root mean square.", "Of three far references that were found, DFT was given only the one that a learned potential, PET-OMat, chose after relaxing each itself. No value here is the potential's.", "References were sought only in the crystal's primitive cell. An antipolar order that needs a larger cell wasn't tried, and could lie far lower, even below the crystal.", "Where a cation has a lone pair, as Pb, Bi and Sn can, r²SCAN can greatly overstate the polar distortion, as it did in PbTiO₃ and Sn₂P₂S₆.", "The values leave out spin–orbit coupling.", "The remaining notes are on the crystal's structure and ground state.", "The gap in r²SCAN is typically 20 to 30% too narrow, by our tests."], "caution": "Some of these results are doubtful; see the notes after them.", "structure": {"cell": {"a": 7.192, "b": 8.66, "c": 4.863, "beta": 100.42}, "sites": [["Hf", "2a", 0, 0, 0], ["Sn", "2a", 0, 0.4011, 0], ["Ge", "4c", 0.2193, 0.6819, 0.4315], ["O", "2b", 0, 0.6144, 0.5], ["O", "4c", 0.1253, 0.1972, 0.2472], ["O", "4c", 0.1869, 0.8484, 0.2246], ["O", "4c", 0.1981, 0.0314, 0.7528]], "relaxed_in": "r²SCAN", "starting_structure": "a calculated one from the Open Quantum Materials Database"}, "values": {"spontaneous_polarisation_μC_per_cm2": null, "switching_barrier_upper_bound_meV_per_atom": 461, "polar_well_depth_upper_bound_meV_per_atom": null, "ideal_switching_field_upper_bound_MV_per_cm": 119, "polarisation_by_this_route_μC_per_cm2": 132, "its_components_along_the_axes_μC_per_cm2": {"b": -132}, "quanta_between_branches_μC_per_cm2": {"b": 93.2}, "shifts_along_the_polarisation_Å": {"Hf": 0.33, "Sn": 1.19, "Ge": 0.92, "O1": -0.66, "O2": 0.36, "O3": -0.1, "O4": 0.06}, "reference_band_gap_eV": 0.91, "reference_energy_above_the_crystal_meV_per_atom": 461, "reference_structure": {"space_group": "C2/m", "cell": {"a": 7.49, "b": 6.767, "c": 5.144, "beta": 93.16}, "sites": [["Hf", "2a", 0, 0, 0], ["Sn", "2b", 0, 0.5, 0], ["Ge", "4f", 0.25, 0.25, 0.5], ["O", "2d", 0, 0.5, 0.5], ["O", "4i", 0.1609, 0, 0.6571], ["O", "8j", 0.1536, 0.2009, 0.193]]}}, "ground_state": {"method": "r²SCAN", "program": "dft", "energy_above_hull_meV_per_atom": 90, "magnetic_order": "none"}, "notes_on_the_results": {"notes": ["The polarisation is given as this route's and not as the crystal's, since a path with a barrier of over 300 meV per atom doesn't show that a field could reverse the crystal.", "The path has a gap at every point that was calculated.", "The reference lies so high that it says little of how firmly the crystal is polar, and no depth is given for the polar well.", "A far one, in space group Immm, lies 805 meV per atom above the crystal. It gives no polarisation, since on the way to it the gap closes, or falls under 0.15 eV, in r²SCAN (whose gaps are usually too narrow)."]}, "run_times": {"this_property": ["r²SCAN relaxation, 3 runs (11 atoms): from 9 s (72 k-points, 2 steps) to 40 s (75 k-points, 23 steps) on 4 vCPUs (AMD EPYC), summing to 69 s.", "r²SCAN relaxation, 2 runs (11 atoms): 7 s (144 k-points, 4 steps) and 9 s (288 k-points, 2 steps) on 16 vCPUs (AMD EPYC).", "r²SCAN single point with band energies (11 atoms, 180 k-points, bands at 278 k-points): 12 s on 16 vCPUs (AMD EPYC).", "r²SCAN single point with band energies, 3 runs (11 atoms): from 8 s (72 k-points, bands at 19 k-points) to 17 s (180 k-points, bands at 57 k-points) on 4 vCPUs (AMD EPYC), summing to 40 s.", "r²SCAN single point with Berry-phase polarisation, 11 runs (11 atoms, 8×8×8 k-mesh): 12 to 17 s each on 16 vCPUs (AMD EPYC), summing to 2.6 min.", "r²SCAN single point with Berry-phase polarisation (11 atoms, 8×8×8 k-mesh): 18 s on 4 vCPUs (AMD EPYC).", "The learned potential PET-OMat, screening of polarisation-switching paths (11 atoms, 3 paths): 20 s on 4 vCPUs (AMD EPYC).", "r²SCAN single point (11 atoms, 300 k-points): 10 s on 4 vCPUs (AMD EPYC).", "r²SCAN single point with Berry-phase polarisation, stopped by an error, 2 runs (11 atoms, 8×8×8 k-mesh): 29 to 31 s each on 16 vCPUs (AMD EPYC).", "Together these used 75 vCPU-minutes."]}}